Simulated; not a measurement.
{"series": "Loss of nPr from In(nPr)Z2 as a radical, in the gas", "what_changes": "the ligand Z, which stays", "about": "These values are gathered from the members' own records, and the series may have further members that aren't given here. A pair of members is compared in the methods that have both. The methods disagree on it if two put it in opposite orders, each by more than any stated margin, and it's otherwise too close to tell if one is within that margin. Signs are counted likewise. A percentage is null where the mean size is within the margin. Agreement between methods doesn't show that they're right.", "quantities": [{"quantity": "the reaction's enthalpy at 298 K, in kJ/mol", "methods_and_checks": ["Single points, in Gaussian bases, on PBE0-D3(BJ) structures, with shared vibrational and spin–orbit terms. CCSD(T) is in a triple-zeta basis, with MP2's correction to quadruple zeta. A member may never have been made. The check that follows covers only the members that are marked as within it. On 36 measured main-group bond enthalpies (nearly all to H, halogens or alkyls, and none of them to Ga or In), ωB97M-V is off by a mean of 10 kJ/mol (3.1%), and passes the marks that were set beforehand."], "members": [{"member": "InH2(nPr) (Z = H)", "ωB97M-V": 253.4, "PBE0-D3(BJ)": 240.2, "r²SCAN-D4": 223.8, "ωB97M(2)": 256.8, "CCSD(T)": 254.5}, {"member": "InMe2(nPr) (Z = Me)", "ωB97M-V": 251.7, "PBE0-D3(BJ)": 236.8, "r²SCAN-D4": 219.7, "ωB97M(2)": 254.4, "CCSD(T)": 252.4}, {"member": "In(nPr)3 (Z = nPr, propyl)", "ωB97M-V": 252.9, "PBE0-D3(BJ)": 235.7, "r²SCAN-D4": 218.2, "ωB97M(2)": 254.4, "CCSD(T)": 251.6}, {"member": "In(nPr)Cl2 (Z = Cl)", "ωB97M-V": 253.2, "PBE0-D3(BJ)": 239.2, "r²SCAN-D4": 223.7, "ωB97M(2)": 257.1, "CCSD(T)": 254.8}], "agreement": {"margin": 4.0, "all methods": {"on_each_member's_sign": {"agree": 4, "disagree": 0}, "on_each_pair's_order": {"agree": 0, "disagree": 0, "too_close_to_tell": 6}}, "PBE0-D3(BJ) against ωB97M-V": {"on_each_member's_sign": {"agree": 4, "disagree": 0}, "on_each_pair's_order": {"agree": 0, "disagree": 0, "too_close_to_tell": 6}, "mean_difference": -14.8, "mean_absolute_difference_as_percent_of_the_mean_size": 5.9, "mean_absolute_difference_in_changes_between_members_as_percent_of_their_mean_size": null}, "r²SCAN-D4 against ωB97M-V": {"on_each_member's_sign": {"agree": 4, "disagree": 0}, "on_each_pair's_order": {"agree": 0, "disagree": 0, "too_close_to_tell": 6}, "mean_difference": -31.5, "mean_absolute_difference_as_percent_of_the_mean_size": 12.4, "mean_absolute_difference_in_changes_between_members_as_percent_of_their_mean_size": null}, "ωB97M(2) against ωB97M-V": {"on_each_member's_sign": {"agree": 4, "disagree": 0}, "on_each_pair's_order": {"agree": 0, "disagree": 0, "too_close_to_tell": 6}, "mean_difference": 2.88, "mean_absolute_difference_as_percent_of_the_mean_size": 1.1, "mean_absolute_difference_in_changes_between_members_as_percent_of_their_mean_size": null}, "CCSD(T) against ωB97M-V": {"on_each_member's_sign": {"agree": 4, "disagree": 0}, "on_each_pair's_order": {"agree": 0, "disagree": 0, "too_close_to_tell": 6}, "mean_difference": 0.525, "mean_absolute_difference_as_percent_of_the_mean_size": 0.5, "mean_absolute_difference_in_changes_between_members_as_percent_of_their_mean_size": null}}}, {"quantity": "the length of the bond that breaks, in Å", "methods_and_checks": ["Relaxed in PBE0-D3(BJ), in the DFT code. On 33 measured gas-phase bond lengths, PBE0-D3(BJ) is off by a mean of 0.009 Å (0.5%), and passes the marks that were set beforehand."], "members": [{"member": "InH2(nPr) (Z = H)", "PBE0-D3(BJ)": 2.168}, {"member": "InMe2(nPr) (Z = Me)", "PBE0-D3(BJ)": 2.177}, {"member": "In(nPr)3 (Z = nPr, propyl)", "PBE0-D3(BJ)": 2.183}, {"member": "In(nPr)Cl2 (Z = Cl)", "PBE0-D3(BJ)": 2.147}]}]}